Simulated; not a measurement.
{"material": "amorphous SiO₂/largely crystalline HfO₂ with an oxide layer of P, at 10.9×10¹⁴ cations/cm²", "family": "thinner and thicker dipole layers between amorphous silica and largely crystalline hafnia", "design": {"dopant": "P", "codopant": null, "share": 50, "cations": 12}, "added_cations_1e14_per_cm2": {"P": 10.88}, "method": "Learned potentials made this structure. NEP89 quenched the two films, and PET-MAD relaxed them, and then, with every mass set to 25 u, melted the middle of the stack at 5000 K, held it at 3200 K for 4.5 ps, cooled it to 1400 K in 9 ps and then to 100 K, and relaxed it. r²SCAN at 500 eV (PAW, Γ point, dipole correction) then relaxed it for up to 12 steps, towards 0.12 eV/Å. Atoms tagged 0 stayed where the potentials put them, and those tagged 2 moved as one body. The undoped stacks' and crystalline oxides' values were calculated beforehand in the DFT code, with the same PAW files. A threshold shift is the vacuum step of a blank, which is the same stack with a layer of HfO₂, less this stack's. In trials with P alone, at eight cations a cell, no chain of bonds joined the silica to the hafnia in 3 of 16 cells. The shift of such a cell is that of two separate faces with the oxide between them, and not of a bonded gate stack. The blank's layer has as many cations as this one. What HSE06 adds to the blank is taken from a blank with eight. No cell was tested for whether bonds still join the silica to the hafnia.", "check_against_measurements": "At this dose the method failed its check. With La, Al and Y, mean shifts from the blank were 0.37 V off, where predicting no shift gives 0.29, though the three came out in the measured order. From the stack with no layer, which wasn't the check's zero, they were 0.20 V off. The measured values were interpolated or scaled from other doses, and the other elements and quantities are unchecked at this one. No measured shift was compared for P.", "limits": "There is no silicon channel, gate metal or fixed charge, and the layer was put at the interface by hand. The potentials have no explicit long-range electrostatics. PET-MAD's energies favour large dipoles more than r²SCAN's do, so it probably exaggerates differences between layers. The slab's free faces can set its gap. The melt's height is fixed by an assumed volume for each oxide, which the added thickness mostly repeats.", "note": "This is one small glass. Its step scatters from glass to glass by 0.6 to 1.2 V, depending on the layer, so only the mean of many is a prediction. A state's shares are as the DFT code divides it among the atoms, and another division would give other shares.", "zero_of_the_shifts": "The blank only adds HfO₂ to HfO₂, which should shift nothing, yet its vacuum step lies 0.41 ± 0.05 V from that of the stack with no layer, for an unknown cause. So the zero of these shifts is unsure by about that much, and those from the blank were mostly more negative than the measured ones.", "threshold_shift_of_all_cells_V": {"mean": -1.039, "standard_error": 0.156, "cells": 119, "mean_from_the_stack_with_no_layer": -0.634}, "r2SCAN": {"vacuum_step_hafnia_less_silica_eV": -0.582, "slab_gap_eV": 4.347, "highest_filled_state_shares": {"O": 0.94, "Si": 0.0, "Hf": 0.01, "P": 0.05}, "lowest_empty_state_shares": {"O": 0.39, "Si": 0.0, "Hf": 0.61, "P": 0.0}, "threshold_shift_V": -0.53, "largest_force_left_eV_per_angstrom": 0.082, "dopants": {"P": {"effective_coordination_number": 3.89, "oxygen_bond_angstrom": 1.536, "share_of_its_oxygens_on_Si": 0.12, "share_of_its_oxygens_on_Hf": 0.7}}, "Si_O_Si_bridges": 45, "oxygens_on_one_Si": 6, "O_O_bonds": 0}, "structure_from_the_learned_potentials": {"cell_angstrom": [10.5, 10.5, 32.0], "elements": "O O O Si O Si Si Si O O O O O O Si O Si Si O O O O O O Si O Si O O Si Si Si O Si O O O Si Si O O O O O O O O Si O O O Si O Si O O O O O O Si O Si O Si O Si O Si O Si O O O O O O O Hf O O O O O O Hf Hf Hf O Hf O Hf O O Hf O O O O O O O O O O Hf O O Hf O O O O Hf O Hf Hf O O O O Hf O Hf O O Hf O O O Hf Hf O O Hf Hf Hf Hf O Hf Hf O O Hf O O O O O O P P O O O P O O O O O O O O P P O O P O P O O P O O O O P O P O O P O P", "tags": "101000111111111001111000110001010101111100111011101011100000001001110000112112112122122211111222121211211222112211112222212112211111212222212221111111111111111111111111111111111111111111", "positions_angstrom": [[5.865, 7.295, 11.201], [4.009, 0.845, 5.63], [1.198, 2.685, 12.379], [4.506, 9.771, 5.745], [3.148, 3.468, 6.097], [2.521, 4.906, 6.693], [3.264, 4.866, 9.625], [8.866, 1.827, 9.725], [4.419, 9.355, 11.896], [1.862, 3.853, 18.705], [8.795, 2.609, 12.83], [9.834, 9.57, 11.802], [2.105, 5.721, 10.366], [7.186, 9.351, 11.915], [4.589, 2.492, 12.225], [4.399, 2.02, 7.99], [7.486, 9.611, 5.936], [3.865, 2.015, 9.547], [3.708, 1.182, 12.624], [3.207, 0.612, 10.096], [8.038, 0.575, 10.284], [7.993, 0.663, 5.795], [10.472, 0.589, 6.179], [8.596, 8.468, 5.522], [5.794, 8.905, 11.22], [7.436, 5.7, 9.738], [9.773, 7.464, 6.078], [3.448, 8.718, 5.033], [9.188, 4.302, 8.207], [3.286, 10.478, 11.619], [3.411, 1.947, 6.692], [8.729, 4.719, 9.719], [0.634, 7.739, 5.188], [10.222, 2.0, 12.366], [2.069, 1.305, 7.35], [1.888, 9.744, 11.958], [0.705, 7.261, 12.192], [8.446, 9.663, 10.964], [0.858, 5.836, 11.41], [8.22, 3.247, 10.185], [2.666, 6.396, 5.985], [0.243, 10.16, 8.575], [8.755, 8.662, 9.697], [2.856, 3.289, 9.729], [9.983, 5.301, 10.647], [9.349, 5.873, 6.005], [5.783, 9.66, 9.758], [0.709, 8.73, 11.536], [0.83, 8.232, 9.982], [8.902, 1.745, 8.073], [5.007, 2.364, 10.652], [9.834, 4.478, 6.718], [4.783, 5.246, 10.081], [7.417, 2.997, 13.634], [10.175, 1.717, 10.756], [1.863, 9.152, 6.874], [10.144, 7.732, 7.654], [6.03, 9.548, 5.163], [9.42, 3.087, 5.913], [0.948, 4.583, 6.867], [9.185, 1.55, 6.473], [3.348, 5.159, 8.051], [5.952, 6.36, 9.888], [7.209, 9.273, 7.499], [2.166, 7.961, 5.759], [6.003, 2.627, 12.948], [10.196, 8.678, 8.938], [0.828, 6.727, 15.509], [1.078, 0.036, 7.235], [4.611, 9.432, 7.342], [5.838, 8.989, 8.297], [5.655, 7.423, 8.685], [6.089, 6.373, 17.654], [7.433, 4.649, 13.524], [1.729, 4.328, 26.914], [0.7, 0.814, 23.4], [10.152, 1.389, 16.142], [4.168, 0.819, 26.964], [5.508, 7.79, 18.943], [3.069, 4.108, 22.625], [1.764, 2.582, 24.958], [7.034, 6.24, 15.383], [1.728, 0.828, 26.911], [6.981, 7.823, 26.915], [8.416, 4.204, 22.938], [5.606, 4.322, 25.441], [0.358, 4.325, 25.439], [8.274, 6.071, 26.539], [7.276, 8.768, 18.226], [9.754, 0.956, 20.872], [7.372, 2.422, 15.108], [9.847, 4.489, 21.486], [4.314, 9.426, 21.997], [4.171, 4.321, 26.965], [5.606, 0.82, 25.442], [9.419, 0.824, 26.967], [8.414, 10.196, 20.066], [1.766, 9.573, 24.957], [3.569, 7.048, 18.507], [9.422, 4.323, 26.964], [5.768, 7.545, 23.08], [0.971, 5.861, 21.319], [9.737, 2.576, 25.149], [0.386, 2.666, 21.366], [5.93, 0.321, 19.869], [8.272, 9.571, 26.54], [9.742, 9.576, 25.151], [4.489, 2.571, 25.151], [0.15, 8.552, 16.424], [5.912, 2.714, 21.25], [7.016, 6.074, 24.955], [9.74, 6.074, 25.145], [9.355, 6.942, 16.819], [7.13, 5.794, 22.745], [4.675, 7.218, 20.816], [1.762, 2.605, 22.839], [8.271, 2.573, 26.542], [4.491, 9.57, 25.149], [7.017, 9.568, 24.958], [6.981, 4.325, 26.911], [1.73, 7.822, 26.908], [0.005, 7.668, 21.21], [1.767, 6.07, 24.952], [2.131, 5.764, 22.924], [8.58, 1.247, 22.402], [4.491, 6.071, 25.148], [0.355, 0.827, 25.441], [5.736, 1.063, 23.248], [2.917, 1.029, 22.266], [5.931, 4.345, 23.381], [1.804, 9.777, 22.832], [4.79, 0.904, 21.466], [9.422, 7.821, 26.961], [8.989, 6.43, 21.905], [0.358, 7.822, 25.436], [5.609, 7.82, 25.442], [3.022, 6.07, 26.537], [3.021, 2.573, 26.54], [4.171, 7.82, 26.965], [7.206, 2.507, 22.941], [3.022, 9.57, 26.539], [7.014, 2.572, 24.958], [6.978, 0.822, 26.911], [6.642, 2.649, 16.961], [8.116, 1.399, 17.567], [0.389, 9.81, 21.352], [6.656, 5.075, 20.812], [10.227, 1.535, 18.833], [9.381, 9.675, 15.073], [1.216, 10.056, 15.382], [9.558, 0.937, 17.611], [4.834, 0.423, 18.756], [10.033, 4.73, 19.418], [8.406, 7.005, 13.378], [1.344, 5.015, 12.739], [2.164, 7.511, 18.735], [3.499, 3.714, 12.532], [0.722, 7.944, 23.158], [3.285, 7.485, 22.884], [6.249, 3.414, 18.902], [9.338, 5.2, 14.958], [7.761, 4.499, 17.093], [1.832, 8.008, 20.142], [8.219, 3.162, 20.556], [2.054, 3.711, 13.223], [4.577, 7.913, 22.145], [5.529, 4.326, 16.243], [0.148, 4.699, 16.977], [6.582, 5.355, 16.65], [1.702, 8.533, 17.7], [8.021, 8.805, 19.556], [5.243, 1.254, 17.538], [1.153, 6.318, 18.477], [8.056, 5.88, 14.217], [0.564, 4.363, 23.33], [2.056, 3.516, 14.662], [6.961, 8.124, 20.47], [9.771, 9.929, 17.644], [6.769, 3.637, 20.276], [4.562, 9.471, 18.319], [10.195, 5.893, 16.085], [3.693, 1.013, 19.602], [10.48, 0.953, 13.629], [10.425, 0.278, 14.994], [9.326, 7.98, 19.605], [0.755, 4.767, 18.506]]}, "structure_after_r2SCAN": {"cell_angstrom": [10.5, 10.5, 32.0], "elements": "O O O Si O Si Si Si O O O O O O Si O Si Si O O O O O O Si O Si O O Si Si Si O Si O O O Si Si O O O O O O O O Si O O O Si O Si O O O O O O Si O Si O Si O Si O Si O Si O O O O O O O Hf O O O O O O Hf Hf Hf O Hf O Hf O O Hf O O O O O O O O O O Hf O O Hf O O O O Hf O Hf Hf O O O O Hf O Hf O O Hf O O O Hf Hf O O Hf Hf Hf Hf O Hf Hf O O Hf O O O O O O P P O O O P O O O O O O O O P P O O P O P O O P O O O O P O P O O P O P", "tags": "101000111111111001111000110001010101111100111011101011100000001001110000112112112122122211111222121211211222112211112222212112211111212222212221111111111111111111111111111111111111111111", "positions_angstrom": [[5.913, 7.288, 11.191], [4.009, 0.845, 5.63], [1.331, 2.772, 12.151], [4.506, 9.771, 5.745], [3.148, 3.468, 6.097], [2.521, 4.906, 6.693], [3.319, 4.865, 9.624], [8.926, 1.819, 9.719], [4.466, 9.328, 11.889], [2.323, 3.8, 18.363], [8.974, 2.479, 12.739], [9.895, 9.576, 11.79], [2.168, 5.734, 10.355], [7.232, 9.342, 11.922], [4.727, 2.469, 12.2], [4.399, 2.02, 7.99], [7.486, 9.611, 5.936], [3.913, 2.013, 9.553], [3.818, 1.175, 12.601], [3.261, 0.608, 10.096], [8.09, 0.593, 10.325], [7.993, 0.663, 5.795], [10.472, 0.589, 6.179], [8.596, 8.468, 5.522], [5.846, 8.896, 11.22], [7.492, 5.702, 9.741], [9.773, 7.464, 6.078], [3.448, 8.718, 5.033], [9.188, 4.302, 8.207], [3.355, 10.467, 11.614], [3.411, 1.947, 6.692], [8.785, 4.718, 9.737], [0.634, 7.739, 5.188], [10.421, 1.966, 12.241], [2.069, 1.305, 7.35], [1.948, 9.737, 11.929], [0.78, 7.259, 12.183], [8.491, 9.669, 10.979], [0.938, 5.829, 11.415], [8.306, 3.242, 10.212], [2.666, 6.396, 5.985], [0.243, 10.16, 8.575], [8.772, 8.667, 9.707], [2.917, 3.291, 9.745], [10.056, 5.284, 10.66], [9.349, 5.873, 6.005], [5.828, 9.659, 9.759], [0.763, 8.724, 11.519], [0.857, 8.224, 9.964], [8.902, 1.745, 8.073], [5.097, 2.342, 10.616], [9.834, 4.478, 6.718], [4.846, 5.232, 10.052], [7.613, 2.882, 13.552], [10.303, 1.67, 10.636], [1.863, 9.152, 6.874], [10.144, 7.732, 7.654], [6.03, 9.548, 5.163], [9.42, 3.087, 5.913], [0.948, 4.583, 6.867], [9.185, 1.55, 6.473], [3.348, 5.159, 8.051], [6.004, 6.359, 9.878], [7.209, 9.273, 7.499], [2.166, 7.961, 5.759], [6.166, 2.585, 12.882], [10.206, 8.677, 8.94], [1.216, 6.683, 15.294], [1.078, 0.036, 7.235], [4.611, 9.432, 7.342], [5.838, 8.989, 8.297], [5.655, 7.423, 8.685], [6.612, 6.199, 17.689], [7.687, 4.53, 13.505], [2.341, 4.302, 26.789], [1.28, 0.787, 23.271], [10.554, 1.348, 16.013], [4.78, 0.792, 26.839], [6.016, 7.68, 18.889], [3.635, 4.092, 22.489], [2.376, 2.555, 24.833], [7.346, 6.147, 15.35], [2.34, 0.801, 26.786], [7.593, 7.796, 26.79], [9.01, 4.171, 22.791], [6.218, 4.296, 25.316], [0.969, 4.298, 25.314], [8.886, 6.045, 26.414], [7.751, 8.695, 18.167], [10.307, 0.912, 20.746], [7.591, 2.23, 14.992], [10.431, 4.446, 21.33], [4.922, 9.371, 21.861], [4.783, 4.294, 26.84], [6.217, 0.794, 25.317], [10.03, 0.797, 26.842], [8.958, 10.115, 19.978], [2.378, 9.546, 24.832], [4.088, 6.923, 18.365], [10.033, 4.296, 26.839], [6.335, 7.504, 22.977], [1.539, 5.83, 21.161], [10.349, 2.549, 25.024], [0.964, 2.622, 21.23], [6.453, 0.291, 19.74], [8.884, 9.544, 26.415], [10.354, 9.55, 25.026], [5.101, 2.544, 25.026], [0.691, 8.528, 16.241], [6.485, 2.657, 21.16], [7.628, 6.047, 24.83], [10.352, 6.047, 25.02], [9.778, 6.987, 16.65], [7.724, 5.764, 22.607], [5.188, 7.116, 20.748], [2.345, 2.58, 22.714], [8.883, 2.546, 26.417], [5.102, 9.543, 25.024], [7.629, 9.541, 24.833], [7.592, 4.298, 26.786], [2.342, 7.795, 26.783], [0.567, 7.642, 21.07], [2.378, 6.043, 24.827], [2.691, 5.741, 22.778], [9.171, 1.192, 22.292], [5.103, 6.044, 25.024], [0.966, 0.8, 25.316], [6.342, 1.016, 23.14], [3.519, 0.996, 22.201], [6.537, 4.314, 23.251], [2.376, 9.754, 22.714], [5.376, 0.849, 21.39], [10.034, 7.794, 26.836], [9.57, 6.386, 21.769], [0.969, 7.796, 25.311], [6.221, 7.794, 25.317], [3.633, 6.044, 26.412], [3.632, 2.546, 26.415], [4.782, 7.794, 26.84], [7.806, 2.475, 22.828], [3.634, 9.543, 26.414], [7.626, 2.545, 24.834], [7.589, 0.795, 26.786], [7.032, 2.488, 16.886], [8.549, 1.27, 17.451], [0.974, 9.78, 21.218], [7.239, 5.01, 20.674], [10.694, 1.477, 18.678], [9.888, 9.616, 14.892], [1.698, 10.115, 15.212], [10.008, 0.858, 17.482], [5.29, 0.317, 18.698], [10.562, 4.689, 19.259], [8.51, 6.914, 13.226], [1.511, 5.04, 12.737], [2.69, 7.434, 18.532], [3.654, 3.712, 12.502], [1.292, 7.909, 23.018], [3.841, 7.486, 22.81], [6.781, 3.304, 18.813], [9.662, 5.23, 14.79], [8.214, 4.348, 16.919], [2.341, 7.956, 19.922], [8.788, 3.084, 20.431], [2.18, 3.685, 13.124], [5.138, 7.864, 22.058], [5.905, 4.21, 16.254], [0.504, 4.708, 16.787], [6.999, 5.207, 16.617], [2.283, 8.456, 17.464], [8.53, 8.729, 19.481], [5.636, 1.123, 17.441], [1.642, 6.279, 18.244], [8.295, 5.805, 14.13], [1.15, 4.337, 23.193], [2.119, 3.349, 14.534], [7.491, 8.053, 20.421], [10.272, 9.855, 17.488], [7.336, 3.563, 20.169], [5.033, 9.35, 18.308], [10.556, 5.906, 15.904], [4.167, 0.904, 19.557], [10.852, 0.994, 13.508], [10.87, 0.276, 14.853], [9.836, 7.907, 19.489], [1.22, 4.732, 18.267]]}, "run_times": ["melt and quench of 2 cells with the learned potential PET-MAD, 64 runs (186 atoms): 3,452 to 8,199 s each on 4 vCPUs (AMD EPYC, Intel Xeon).", "r²SCAN relaxation, 126 runs (186 atoms): 158 to 898 s each on 16 vCPUs (AMD EPYC, Intel Xeon).", "HSE06 single point, 4 runs (186 atoms): 742 to 1,096 s each on 16 vCPUs (AMD EPYC)."]}